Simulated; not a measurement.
{"fragment": "CH3CHI", "formula": "C2H4I", "covered_by": "I*, 5 in the cell, or 4.9 a nm²", "face": "Ru(0001)", "about": "Part of a network of reactions for the thermal atomic layer deposition of Ru on itself. The slab was cut from the crystal at rev-vdW-DF2's lattice (a = 2.711, c = 4.276 Å), and is 6.4 Å thick, with its lowest 50% of atoms held. In rev-vdW-DF2's tests of this slab with Cl, CO and an adatom, a finer k-mesh than the energies' moved an energy of adsorption by up to 0.01 eV (0.5%), a wider cell (where the site was the same) by 0.01 eV (0.6%), and more held layers by 0.07 eV (3.3%), where the percentages are of those energies' mean size.", "method": "Plane-wave PAW DFT in our DFT code. rev-vdW-DF2 made the structures and vibrations, from starts that learned potentials proposed, and r²SCAN+rVV10, optB88-vdW and RPBE are single points on those structures. optB88-vdW is close kin to rev-vdW-DF2, so their agreement shows little. RPBE has no dispersion, so it binds large fragments too weakly, to the slab and to each other. A star marks what is adsorbed. Energies are electronic, with no zero-point energy unless they say so. PET-MAD ran with D3 dispersion. The slab is Ru64, with its lowest 32 atoms held, in a cell of 1.02 nm² by 25 Å, with a dipole correction. Its k-mesh is 2×2 shifted for structures and 3×3 shifted for energies, which are extrapolated from a Gaussian smearing of 0.2 eV. Each energy had a search for lower electronic states. rev-vdW-DF2's also tested for a magnet, and the other methods have spin only where it found one. In a bond or a structure the slab's atoms are marked (s) and the layer's (l), and z is from the slab's highest atom under the layer alone. Atoms count as bonded within 1.22 times the sum of their covalent radii plus 0.1 Å, and hollows of different stacking aren't told apart. Wavenumbers are with the slab held still, so by the reduced mass the stretch of a bond to one of its atoms is too low, by up to about half where that atom is much the lighter. The layer is held still too, so the stretch of a heavy atom's bond to one of its light atoms can be several times too low. The layer's copies are spectators, and whatever the equation names is added to them. Every structure has that same count, which stay whole on the slab but are arranged anew, and its energy is taken against the layer alone, as its own search arranged it, which needn't be the lowest way. What is added can squeeze the spectators into the rest of a small cell, which can cost more than on a wide face at this coverage. Only a metal atom that is added, bare or in a complex, may bond to spectators, and not if one of its ligands is their like. Any other bond to one counts as another species, and so as another step. Whether such a layer would form, or last at a process's temperature, isn't tested here.", "the_layer_alone_in_rev-vdW-DF2": {"copies_by_their_bonds": {"I to 3 Ru": 4, "I to 2 Ru": 1}}, "known_errors": ["Against 9 binding energies of H, O and small molecules on Ru, Rh and Ir, derived from measurements, the mean absolute error was 0.33 eV (29% of the mean size) in rev-vdW-DF2, 0.49 (43%) in r²SCAN+rVV10, 0.33 (29%) in optB88-vdW and 0.29 (25%) in RPBE. In rev-vdW-DF2, all of them were too strong. RPBE's error is mostly that of NH₃ and two alkanes, which it binds too weakly or not at all. In rev-vdW-DF2, 7 differences between them of over 0.2 eV (0.61 on average) were 25% off, and 100% had the right sign. So rev-vdW-DF2 missed our pass mark (0.2 eV and 25%, with differences under 50% off and 85% right in sign). Trends between faces are barely tested. No measured case had a halogen, a precursor or a large ligand, or was on Mo or a compound.", "That check is of clean faces. Among spectators only two values were checked, water's binding among O on Ru and CO's barrier to burning among O on Rh (with 0.44 of a layer, against the measured 0.5), and the mean absolute error was 0.18 eV (20% of the mean size) in rev-vdW-DF2, 0.33 (37%) in r²SCAN+rVV10, 0.18 (21%) in optB88-vdW and 0.27 (30%) in RPBE. These are too few for a pass.", "A lower arrangement may exist. A fragment that is no step's reactant has seldom had such a start.", "Of 161 random states and tops on covered faces, a search twice as long from another seed found one lower by over 0.1 eV for 29 (18%), by 1.12 eV at most, and only a higher one for 25. It found one for 1 of the 2 that had none.", "In 14 random cases with no spin in the narrower cells, VASP's r²SCAN+rVV10 gave the saddles' heights over their two ends within 0.008 eV of this program's on average (1.0% of their mean size), and 0.04 eV at worst."], "search": "The learned potential PET-MAD relaxed 72 starts, and then 32 changes to the lowest. Some were set aside, as it bonded to a spectator (26 starts); it broke up (16 starts). Another learned potential relaxed the lowest again. DFT relaxed 4 of the proposed structures.", "reaction": "2 CH4(g) + HI(g) → CH3CHI* + 2.5 H2(g)", "its_energy_eV": {"covered": {"rev-vdW-DF2": 1.23, "r²SCAN+rVV10": 1.29, "optB88-vdW": 1.17, "RPBE": 3.06, "range": "1.89 eV, 112% of their mean size (0.12 eV without RPBE)", "signs": "agree"}}, "in_rev-vdW-DF2": {"bonded": "C to 1 Ru; I to 1 Ru", "bonds_to_the_slab_Å": {"C5–Ru(s)": [2.11], "I7–Ru(s)": [2.7]}, "own_bonds_Å": {"C1–H2": 1.1, "C1–H3": 1.1, "C1–H4": 1.1, "C1–C5": 1.51, "C5–H6": 1.1, "C5–I7": 2.3}, "bader_charge_e": -0.21, "bader_charges_e": {"C1": 0.01, "H2": 0.0, "H3": 0.0, "H4": 0.02, "C5": -0.28, "H6": 0.03, "I7": 0.02}, "work_function_eV": {"the_layer_alone": 4.36, "with_it": 4.3}, "wavenumbers_cm-1": "66 76 107 125 198 203 256 358 408 900 931 987 1032 1206 1331 1400 1420 2902 2950 2980 2998", "to_the_nearest_spectators_Å": ["H6–I(l) 2.91", "I7–I(l) 3.80", "I7–I(l) 3.82"], "structure_Å": "C1 0.00 0.00 2.98; H2 -1.01 -0.24 2.62; H3 -0.06 0.24 4.06; H4 0.61 -0.92 2.88; C5 0.69 1.08 2.18; H6 1.68 1.28 2.59; I7 -0.20 3.14 2.68; Ru(s) 0.76 1.15 0.07; Ru(s) -0.55 3.51 0.02; I(l) 3.66 -0.84 2.33; I(l) -3.42 5.12 2.23; I(l) -3.45 1.16 2.34"}, "notes": ["So that value says nothing of the layer's effect, and isn't given."], "run_times": ["a search for a fragment's layers with the learned potential PET-MAD (74 atoms): 681 s on 16 vCPUs (AMD EPYC).", "anneals by molecular dynamics, and relaxations with a learned potential, and not DFT (69 atoms): 105 s on one shared H100.", "relaxations with a learned potential, and not DFT, 2 runs (69 to 76 atoms): 1 s each on one shared H100.", "rev-vdW-DF2 relaxation of a slab in our DFT code, 8 runs (69 to 76 atoms): 34 to 260 s each on 16 vCPUs (AMD EPYC, Intel Xeon).", "rev-vdW-DF2 single point on a slab in our DFT code, with a search for lower electronic states, 4 runs (69 to 76 atoms): 26 to 603 s each on 16 vCPUs (AMD EPYC, Intel Xeon).", "a search for a fragment's poses with the learned potential PET-MAD (71 atoms): 706 s on 16 vCPUs (AMD EPYC).", "a search for a fragment's poses among spectators with the learned potential PET-MAD (76 atoms): 329 s on 16 vCPUs (AMD EPYC).", "r²SCAN+rVV10 single point on a slab in our DFT code, with a search for lower electronic states, 2 runs (69 to 76 atoms): 163 to 570 s each on 16 vCPUs (AMD EPYC, Intel Xeon).", "optB88-vdW single point on a slab in our DFT code, with a search for lower electronic states, 2 runs (69 to 76 atoms): 63 to 140 s each on 16 vCPUs (AMD EPYC, Intel Xeon).", "RPBE single point on a slab in our DFT code, with a search for lower electronic states, 2 runs (69 to 76 atoms): 62 to 74 s each on 16 vCPUs (AMD EPYC, Intel Xeon).", "rev-vdW-DF2 force constants of an adsorbate by finite differences in our DFT code, 2 runs (76 atoms): 419 to 566 s each on 16 vCPUs (AMD EPYC, Intel Xeon)."]}